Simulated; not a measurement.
{"formula": "Cs2BaHgF6", "space_group": "Fm-3m", "property": "relaxed structure and formation energy", "method": {"name": "r²SCAN", "program": "dft", "known_error": "On oxides and halides in our tests, it missed measured formation enthalpies by 0.07 eV per atom and volumes by 1% on average. Its competing phases and elements may have used any of our builds. Put on one zero, their energies agreed within 0.13 meV per atom in nine of ten, but about one magnetic run in fifty ended in another state."}, "notes": ["A learned potential took the relaxation's first steps, and DFT finished it. No distortion of lower symmetry was looked for, except any that an order of spins or orbitals brings, so the crystal may be unstable against one.", "The values with spin–orbit coupling rest on a further run, with no atom moved. All the others leave it out.", "The hull is built from a list of measured and predicted phases of these elements, in the same method. Most of those were relaxed by a learned potential and then loosely by DFT, which in a few left the potential's cell as it was.", "The formation energy is relative to bcc Cs, bcc Ba, solid Hg and F₂ molecules.", "Our list of phases has no other structure of this formula, so none was compared.", "The gap of a halide in r²SCAN is typically 25 to 35% too narrow, by our tests.", "With spin–orbit coupling a gap in r²SCAN is usually too narrow, so it needn't be nearer the real one than the gap without."], "structure": {"cell": {"a": 9.626}, "sites": [["Cs", "8c", 0.25, 0.25, 0.25], ["Ba", "4a", 0, 0, 0], ["Hg", "4b", 0.5, 0.5, 0.5], ["F", "24e", 0.2615, 0, 0]], "relaxed_in": "r²SCAN", "before_relaxation": {"source": "a calculated one from the Alexandria database", "space_group": "Fm-3m", "cell": {"a": 9.788}, "sites": [["Cs", "8c", 0.25, 0.25, 0.25], ["Ba", "4a", 0, 0, 0], ["Hg", "4b", 0.5, 0.5, 0.5], ["F", "24e", 0.2608, 0, 0]]}}, "values": {"formation_energy_eV_per_atom": -2.882, "energy_above_hull_meV_per_atom": 60, "cohesive_energy_eV_per_atom": 3.8, "band_gap_eV": 3.89, "gap_is_direct": false, "least_direct_gap_eV": 4.39, "density_g_per_cm3": 5.35, "volume_Å3_per_atom": 22.3, "magnetic_order": "none", "formation_energy_with_spin_orbit_eV_per_atom": -2.876, "band_gap_with_spin_orbit_eV": 3.75, "least_direct_gap_with_spin_orbit_eV": 4.27, "dimensions_of_bonding": 3, "is_polar": false, "nearest_neighbours_Å": {"Hg–F": 2.3, "Ba–F": 2.52, "Cs–F": 3.4}, "neighbours": {"Cs": "12 F at 3.40 Å [CsF₁₂ cuboctahedron]", "Ba": "6 F at 2.52 Å [BaF₆ octahedron]", "Hg": "6 F at 2.30 Å [HgF₆ octahedron]", "F": "1 Hg at 2.30 Å, 1 Ba at 2.52 Å and 4 Cs at 3.40 Å"}, "lowest_mixture_of_other_formulas": [{"formula": "Cs2HgF4", "space_group": "I4/mmm", "share_of_atoms": 0.7, "formation_energy_eV_per_atom": -2.41, "structure_is_from": "the Materials Project"}, {"formula": "BaF2", "space_group": "Fm-3m", "share_of_atoms": 0.3, "formation_energy_eV_per_atom": -4.183, "structure_is_from": "the Materials Project"}], "energy_above_that_mixture_meV_per_atom": 60}, "notes_on_the_results": {"notes": ["Through its 6 F, Ba shares corners with 6 Hg. Through its 6 F, Hg shares corners with 6 Ba. That count leaves out Cs.", "No moments survive from a start with parallel spins.", "The band gap is indirect, from L to Γ. The least direct gap lies at a point near k = (0.33, 0, 0). Here k is in the reciprocal axes of the conventional cell."]}, "run_times": {"relaxation_and_ground_state": ["The learned potential PET-MAD, first guess at the structure, which DFT may not use (10 atoms): 20 s on 4 vCPUs (Intel Xeon).", "r²SCAN single point, 3 runs (10 atoms): from 5 s (3×3×3 k-mesh) to 18 s (4×4×4 k-mesh, spin-polarised) on 4 vCPUs (Intel Xeon), summing to 31 s.", "r²SCAN relaxation (10 atoms, 4×4×4 k-mesh, 4 steps): 12 s on 4 vCPUs (Intel Xeon).", "r²SCAN single point with band energies, 2 runs (10 atoms, 4×4×4 k-mesh): 7 s (bands at 20 k-points) and 7 s (bands at 11 k-points) on 4 vCPUs (Intel Xeon).", "r²SCAN+SOC single point with band energies (10 atoms, 3×3×3 k-mesh, bands at 8 k-points): 12 s on 4 vCPUs (Intel Xeon).", "r²SCAN+SOC single point with band energies (10 atoms, 3×3×3 k-mesh, with a search for the band edges over many further k-points): 6 s on 16 vCPUs (Intel Xeon).", "Together these used 7.5 vCPU-minutes."]}}